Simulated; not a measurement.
{"reaction": "[SnCl₃(OH)(H₂O)₂] + 2 e⁻ ⇌ [SnCl₃(OH)]²⁻ + 2 H₂O", "what": "Reduction of Sn(IV) with 3 × chloride, at a net charge of 0, to Sn(II), with no proton", "ligand": {"name": "chloride", "as_a_neutral_molecule": "HCl", "SMILES_without_its_movable_protons,_and_with_its_donors_numbered": "[Cl-:1]"}, "about": "An equilibrium in water at 25 °C and infinite dilution, of the sort that decides what wet etches, cleans and polishes dissolve and keep in solution. A complex here has one central atom, and is given in its lowest form found, with whatever number of bound waters that has. Ions and ligands are crossed to fill series, so many of these species would really precipitate, polymerise or react further, or form too slowly to be seen, and none of that is considered.", "series": ["Reduction of M(IV) with 3 × chloride, at a net charge of 0, to M(II), with no proton", "Reduction of Sn(IV) with 3 × L, at a net charge of 0, to Sn(II), with no proton", "Reduction of Sn(IV) with n × chloride, at a net charge of 0, to Sn(II), with no proton", "Reduction of Sn(IV) with 3 × chloride, at a net charge of q, to Sn(II), with no proton"], "method": {"solvent": "There are two models of the water, both inside a continuum. The fuller one gives each solute 12 explicit outer waters, beyond any that are bound to its centre. The other has no outer waters. The continuum has no hydrogen bonds, and hydrates small or highly charged ions too weakly, so without outer waters a reaction that neutralises charge is often too favourable by many powers of ten.", "structures": "The learned potential OrbMol-v2, with a cheap continuum and corrections from DFT, searched the number of bound waters, the donors, the protons' places, the shape and the conformation. The lowest forms were then relaxed in B3LYP-D4 by PySCF, in C-PCM water with SMD's radii, with def2-SVP on H to F, def2-TZVP on heavier atoms (less the main groups' f functions), and diffuse functions on N, chalcogens and halogens. They were ranked by their free energy in ωB97M-V, the main method, less 8 kJ/mol for each bound water, which is our estimate of its gain from outer waters. The lowest was given outer waters, as were any close second and any likely form with one or two more bound waters, which may last only among outer ones. The lowest of those was then taken, by that method and the potential's vibrations, or by DFT's own where those were in doubt. It's used in every method. The model with no outer waters uses the form from which that cluster was begun, which needn't be its own lowest. Except under its clusters, a species is described below as it is with no outer waters.", "outer_waters": "The learned potential searched about 250 arrangements of the outer waters on that form, and B3LYP-D4 relaxed the whole of the likeliest cluster in which the solute keeps its protons and ligands. Its vibrations are from one-sided differences of DFT's forces, less the potential's estimate of their anharmonic error. A solute X has the chemical potential of X(H₂O)₁₂, less that of (H₂O)₁₂ at a twelfth of the liquid's concentration. One minimum so stands for the liquid's many arrangements. Bound waters may come off as it relaxes, which leaves more than 12 outer ones, and those further ones are subtracted at water's own chemical potential. The solute's conformation isn't searched again among the waters, so it may keep an inner hydrogen bond that they would really open. A free ligand, or an ion with only water's ligands, usually has the mean of two or three independent searches. Any CCSD(T) value with outer waters is ωB97M-V's, plus what CCSD(T) changes in the reaction without them, in which each proton is for this counted as H₃O⁺ less H₂O. There is none if a species has another form among the waters.", "free_energies": "All methods share the terms for nuclear motion: a rigid rotor with B3LYP-D4's unscaled harmonic vibrations, from differences of its forces, with Grimme's free-rotor entropy for modes under about 100 cm⁻¹. Small imaginary wavenumbers, which waters' nearly free turns often give, count as real. The terms include the spin's multiplicity and the symmetry number, which for a complex and its clusters is that of its donors on the nearest ideal polyhedron, halved if it's chiral and its ligand isn't. A linear complex has the whole molecule's, if that is larger. Other forms, conformers and orbital degeneracy aren't counted. Solutes are at 1 mol/L, and water is the pure liquid.", "energies": "Final energies are single points by PySCF, in the def2-TZVPD basis with density fitting, in SMD's continuum of water at 25 °C, with SMD18's radii for Br and I and at least 2 Å for each metal. Elements past Kr have def2's scalar-relativistic core potentials, and there is no other relativity, no spin–orbit coupling and no counterpoise correction. The second continuum is C-PCM, with 1.2 times the van der Waals radii (1.32 Å for H, and at least 2.4 Å for metals) and no surface tensions. The values in a vacuum are on the same structures. There most ions with two or more negative charges don't bind their last electrons, which only the basis holds in. CCSD(T) is a composite estimate of its basis limit in a vacuum, with ωB97M-V's solvation energy added: Hartree–Fock in quadruple zeta, MP2's correlation extrapolated from triple and quadruple zeta (both by PySCF), and Psi4's DLPNO-CCSD(T) less its local MP2 in triple zeta, with its normal cut-offs, but for a tight one on pairs and looser ones on triples. The bases are jun-cc-pV(n+d)Z for H, B to F and Al to Cl, cc-pwCVnZ for the d block, and aug-cc-pwCVnZ less its highest diffuse shell for the heavier p block, with core potentials from Cu on. The d block's outer cores and the heavier p block's d shells are correlated, and other cores are frozen. On 14 small reactions of ours, the local approximation was 0.014 eV (0.6% of their mean size) from canonical CCSD(T) on average, and at most 0.04 eV (3%), and bound every complex a little too weakly.", "water": "With outer waters, a water molecule's chemical potential is the step from (H₂O)₁₂ to (H₂O)₁₃, by the means of about 16 searches of each. Without them, it's that of one molecule in the continuum, at 55.34 mol/L.", "protons": "With outer waters, the proton's chemical potential is calculated, as the step from (H₂O)₁₂ to H⁺(H₂O)₁₂. Without them it isn't calculated: its hydration free energy is −1112.5 kJ/mol, which Tissandier and colleagues derived from measurements (as given by Kelly, Cramer and Truhlar, J. Phys. Chem. B 111, 408).", "electrons": "The electron is at the standard hydrogen electrode, with H₂ gas at 1 bar calculated in the same method.", "properties": "Charges, spins and Wiberg's bond orders are of ωB97M-V's orbitals in SMD, in intrinsic atomic orbitals that are built on the free atoms' Hartree–Fock orbitals. The frontier levels are that calculation's too, where the lowest empty one is often a diffuse state, and the dipole is about the centre of mass.", "tests": "Of 464 species that were searched again with twice the starts, 13 came out over 14 kJ/mol lower with outer waters, which is 2.5 powers of ten in a constant, and 13 as much higher. The largest fall was 25 kJ/mol. Of 925 searches of outer waters on ions that had several, 1 ended over 25 kJ/mol above their middle one, or the lower of two. Such a stray is left out, but wouldn't be noticed in a complex with a ligand, which nearly always has only one. In 189 reactions with no outer waters, ωB97M-V/def2-QZVPPD was 2.9 kJ/mol from the main method on average (4.2% of their free energies' mean size). In 189 reactions with no outer waters, ωB97M-V by Psi4 was 0.9 kJ/mol from the main method on average (1.3% of their free energies' mean size).", "runs": "The runs below include those on rival forms, whose warnings needn't apply to the forms that are used."}, "doubts": ["Some of these results are doubtful; see the notes after them."], "results": [{"model": "with 12 outer waters", "equation": "[SnCl₃(OH)(H₂O)₂] + 2 e⁻ ⇌ [SnCl₃(OH)]²⁻ + 2 H₂O", "known_error": "Against 76 potentials that were measured, or follow from measured constants, ωB97M-V's values with 12 outer waters were 0.20 V off on average (34% of their mean size), with a mean error of +0.12. The other methods' average misses were: PBE0-D3(BJ) 0.19, r²SCAN-D4 0.31, CCSD(T) 0.08 (on 12). Between like-charged cases that differ only in the ion or the ligand, the 104 changes were off by 35% of their measured mean size, and 96% of the 83 of 0.2 V or more had the right sign. Within one oxidation state, the 46 changes were off by 14% of their measured mean size, and 100% of the 35 of 0.2 V or more had the right sign. The check of ωB97M-V, whose marks were 0.3 V, 50% and 85%, was passed. For the 2 with this case's charges, the mean error was −0.18. For the 4 with this ion, the mean error was −0.08. For the 6 with this ligand, the mean error was +0.02, with a standard deviation of 0.19.", "scatter": "Independent searches of one solute's outer waters scatter by about 6 kJ/mol, which here is a standard deviation of about 0.04 in the value.", "standard potential against the hydrogen electrode, in V": {"ωB97M-V": -0.1, "PBE0-D3(BJ)": 0.04, "r²SCAN-D4": -0.1, "CCSD(T)": -0.16}, "agreement": "The 4 methods differ in sign, and span 0.20, or 200% of ωB97M-V's value. They share the structures and the model of the water, whose errors aren't in that spread."}, {"model": "with no outer waters", "equation": "[SnCl₃(OH)(H₂O)₂] + 2 e⁻ ⇌ [SnCl₃(OH)]²⁻ + 2 H₂O", "known_error": "Against 76 potentials that were measured, or follow from measured constants, ωB97M-V's values with no outer waters were 0.47 V off on average (83% of their mean size), with a mean error of +0.43. The other methods' average misses were: PBE0-D3(BJ) 0.36, r²SCAN-D4 0.27, LC-ωPBE-D3(BJ) 0.44, CCSD(T) 0.29 (on 12). Between like-charged cases that differ only in the ion or the ligand, the 104 changes were off by 29% of their measured mean size, and 99% of the 83 of 0.2 V or more had the right sign. Within one oxidation state, the 46 changes were off by 18% of their measured mean size, and 100% of the 35 of 0.2 V or more had the right sign. The check of ωB97M-V, whose marks were 0.3 V, 50% and 85%, was missed. For the 2 with this case's charges, the mean error was −0.12. For the 4 with this ion, the mean error was +0.70. For the 6 with this ligand, the mean error was +0.51, with a standard deviation of 0.38.", "standard potential against the hydrogen electrode, in V": {"ωB97M-V": 0.1, "PBE0-D3(BJ)": 0.0, "r²SCAN-D4": -0.08, "LC-ωPBE-D3(BJ)": -0.18, "CCSD(T)": -0.06}, "agreement": "The 5 methods differ in sign, and span 0.28, or 280% of ωB97M-V's value. They share the structures and the model of the water, whose errors aren't in that spread.", "in_another_continuum": {"ωB97M-V in C-PCM": 0.24}}], "free_energy's_parts_kJ_per_mol, with H₂ as the reductant": {"ωB97M-V energy in a vacuum": 2954.9, "ωB97M-V SMD solvation": -645.9, "the protons' cited hydration": -2225.1, "B3LYP-D4 nuclear motion, with spin and symmetry": -103.0, "total with no outer waters": -19.1, "ωB97M-V change to the model with outer waters": 39.1, "total with 12 outer waters": 20.0}, "species": [{"species": "[SnCl₃(OH)(H₂O)₂]", "spin": "singlet", "coordination_number": 6, "shape": "octahedral", "opposite_each_other": ["Cl and H₂O", "Cl and H₂O", "Cl and OH"], "bonds_to_the_centre": [{"donor": "Cl", "B3LYP-D4_lengths_Å": [2.41, 2.417, 2.418], "ωB97M-V_bond_orders": [0.69, 0.68, 0.68]}, {"donor": "OH", "B3LYP-D4_lengths_Å": [2.012], "ωB97M-V_bond_orders": [0.61]}, {"donor": "H₂O", "B3LYP-D4_lengths_Å": [2.271, 2.274], "ωB97M-V_bond_orders": [0.28, 0.28]}], "ωB97M-V_charges_e": {"Sn": 1.58, "Cl, on average": -0.47, "H₂O, on average": 0.19, "OH": -0.54}, "most_positive_proton": {"on": "O", "ωB97M-V_charge_e": 0.446, "B3LYP-D4_bond_length_Å": 0.974}, "ωB97M-V_levels_eV": {"highest filled": -10.728, "lowest empty": -0.415}, "ωB97M-V_dipole_D": 13.04, "ωB97M-V_SMD_solvation_energy_kJ_per_mol": -137.1, "CCSD_T1_diagnostic": 0.0122, "B3LYP-D4_zero_point_energy_kJ_per_mol": 172.1, "symmetry_number": 1, "searched": {"relaxations by the learned potential": 352, "constitutions ranked by DFT": 9, "forms that DFT began to relax": 9}, "other_forms": [{"form": "[SnCl₃(OH)(H₂O)]", "spin": "singlet", "shape": "trigonal bipyramidal", "donors": {"Cl": 3, "H₂O": 1, "OH": 1}, "free_energy_above_it_with_no_outer_waters_kJ_per_mol": {"ωB97M-V": 19.9, "PBE0-D3(BJ)": 14.6, "r²SCAN-D4": 22.4, "LC-ωPBE-D3(BJ)": 16.4}}], "B3LYP-D4_harmonic_wavenumbers_cm⁻¹": "31 81 94 105 126 136 140 145 158 172 183 186 270 272 306 311 329 478 521 558 663 694 901 1568 1580 3705 3710 3776 3782 3786", "B3LYP-D4_atoms_Å": "Sn 0.000 0.000 0.000; Cl -0.806 0.542 2.214; Cl 2.365 0.301 0.399; Cl -0.363 2.194 -0.931; O -2.151 -0.360 -0.643; O 0.462 -0.556 -2.153; O -0.045 -2.004 0.178; H -2.383 -1.306 -0.631; H 0.446 -2.294 0.964; H 0.371 -1.511 -2.322; H -0.032 -0.105 -2.861; H -2.419 -0.027 -1.518", "its_clusters_with_outer_waters": [{"hydrogen_bonds_given_to_the_outer_waters": 5, "hydrogen_bonds_taken_from_them": 3, "ωB97M-V_charge_on_them_e": 0.28, "B3LYP-D4_bonds_to_the_centre_Å": {"Cl": [2.441, 2.444, 2.476], "OH": [2.035], "H₂O": [2.137, 2.168]}, "ωB97M-V_chemical_potential_less_that_with_no_outer_waters_kJ_per_mol": -24.5}], "the_first_cluster's_B3LYP-D4_atoms_Å": "Sn 0.000 0.000 0.000; Cl -0.166 0.654 2.348; Cl 2.328 0.800 -0.261; Cl -0.917 2.126 -0.773; O -2.036 -0.742 0.064; O -0.002 -0.542 -2.067; O 0.545 -1.908 0.455; H -2.257 -1.482 -0.581; H 1.511 -2.076 0.552; H 0.394 -1.421 -2.390; H -0.745 -0.252 -2.681; H -2.348 -1.082 0.965; O -1.859 0.180 -3.770; H -2.394 -0.640 -3.956; H -2.482 0.843 -3.434; O -0.635 -5.692 1.244; H 0.147 -6.220 1.464; H -0.568 -4.885 1.810; O -2.844 -1.777 2.334; H -2.883 -1.120 3.046; H -2.050 -2.334 2.536; O -3.075 -2.179 -4.124; H -2.985 -2.481 -3.186; H -4.028 -2.172 -4.301; O 0.044 0.932 -5.659; H -0.682 0.688 -5.042; H -0.406 1.191 -6.477; O 1.094 -2.736 -2.917; H 2.005 -2.598 -2.553; H 0.684 -3.412 -2.336; O 3.540 -2.101 -1.829; H 3.481 -2.369 -0.882; H 3.442 -1.135 -1.797; O -0.549 -3.236 2.509; H -0.015 -3.117 3.309; H -0.101 -2.695 1.800; O -2.664 -2.796 -1.494; H -3.405 -3.260 -1.074; H -1.857 -3.363 -1.323; O 3.783 -0.486 2.400; H 3.258 -0.446 3.215; H 3.315 0.103 1.778; O 3.183 -2.662 0.849; H 3.270 -3.523 1.285; H 3.489 -1.984 1.501; O -0.365 -4.008 -0.945; H -0.435 -4.737 -0.286; H -0.033 -3.232 -0.417"}, {"species": "[SnCl₃(OH)]²⁻", "spin": "singlet", "coordination_number": 4, "shape": "seesaw", "opposite_each_other": ["Cl and Cl"], "bonds_to_the_centre": [{"donor": "Cl", "B3LYP-D4_lengths_Å": [2.62, 2.752, 2.971], "ωB97M-V_bond_orders": [0.57, 0.44, 0.3]}, {"donor": "OH", "B3LYP-D4_lengths_Å": [2.112], "ωB97M-V_bond_orders": [0.59]}], "ωB97M-V_charges_e": {"Sn": 0.81, "Cl, on average": -0.72, "OH": -0.65}, "most_positive_proton": {"on": "O", "ωB97M-V_charge_e": 0.362, "B3LYP-D4_bond_length_Å": 0.973}, "ωB97M-V_levels_eV": {"highest filled": -7.885, "lowest empty": 0.83}, "ωB97M-V_dipole_D": 5.13, "ωB97M-V_SMD_solvation_energy_kJ_per_mol": -721.5, "CCSD_T1_diagnostic": 0.0137, "B3LYP-D4_zero_point_energy_kJ_per_mol": 37.4, "symmetry_number": 1, "searched": {"relaxations by the learned potential": 352, "constitutions ranked by DFT": 6, "forms that DFT began to relax": 11}, "B3LYP-D4_harmonic_wavenumbers_cm⁻¹": "48 54 81 96 141 149 168 198 361 432 793 3734", "B3LYP-D4_atoms_Å": "Sn 0.000 0.000 0.000; Cl 0.158 -0.105 2.613; Cl 2.697 0.479 -0.265; Cl -2.952 0.327 0.077; O -0.222 2.100 -0.058; H -1.184 2.234 -0.008", "its_clusters_with_outer_waters": [{"hydrogen_bonds_given_to_the_outer_waters": 0, "hydrogen_bonds_taken_from_them": 8, "ωB97M-V_charge_on_them_e": -0.53, "B3LYP-D4_bonds_to_the_centre_Å": {"Cl": [2.65, 2.776, 2.961], "OH": [2.124]}, "ωB97M-V_chemical_potential_less_that_with_no_outer_waters_kJ_per_mol": -17.6}], "the_first_cluster's_B3LYP-D4_atoms_Å": "Sn 0.000 0.000 0.000; Cl -0.418 0.876 2.466; Cl 2.706 -0.458 0.420; Cl -2.574 0.951 -1.112; O 0.605 1.941 -0.615; H -0.169 2.420 -0.953; O -3.051 3.892 -0.034; H -2.627 3.853 0.858; H -2.926 2.990 -0.401; O 4.304 3.565 -0.463; H 4.622 2.875 0.164; H 3.824 3.067 -1.167; O 0.132 5.667 1.275; H 0.854 5.002 1.154; H -0.299 5.721 0.391; O -1.205 5.541 -1.180; H -1.929 4.955 -0.836; H -1.651 6.347 -1.478; O 3.069 2.700 3.285; H 2.567 3.056 2.508; H 3.328 3.481 3.797; O 2.706 2.195 -2.289; H 2.424 2.777 -3.010; H 1.899 2.089 -1.713; O 4.915 1.629 1.482; H 4.380 2.023 2.210; H 4.326 0.929 1.134; O 1.922 3.636 0.999; H 2.757 3.760 0.490; H 1.406 2.976 0.457; O -1.685 3.891 2.362; H -1.000 4.534 2.051; H -1.232 3.025 2.382; O -3.818 -2.468 1.853; H -4.639 -2.663 2.328; H -3.751 -1.483 1.865; O 1.953 -2.370 2.879; H 2.206 -1.802 2.121; H 2.093 -3.274 2.558; O -3.563 0.294 1.834; H -2.692 0.470 2.241; H -3.405 0.508 0.888"}], "notes_on_the_results": {"doubts": ["[SnCl₃(OH)]²⁻: Other clusters with outer waters were dropped as DFT relaxed them (in 3 attempts, a ligand came off the centre), so any that lasted may be untypical."]}, "run_times": ["a search by a learned potential (OrbMol-v2, with a cheap continuum), with single points by B3LYP-D4 in C-PCM water in PySCF, 3 runs (3 to 12 atoms): 18 to 106 s each on 8 vCPUs (AMD EPYC, Intel Xeon).", "relaxation of the likeliest forms by B3LYP-D4 in C-PCM water, in PySCF, 3 runs (9 to 12 atoms): 131 to 408 s each on 8 vCPUs (AMD EPYC, Intel Xeon).", "a search by a learned potential (OrbMol-v2, with a cheap continuum), with single points and forces by B3LYP-D4 in C-PCM water in PySCF, 2 runs (9 to 12 atoms): 148 to 150 s each on 8 vCPUs (AMD EPYC).", "relaxation of the likeliest forms by B3LYP-D4 in C-PCM water, in PySCF (3 atoms): 17 s on 4 vCPUs (AMD EPYC).", "vibrations by B3LYP-D4 in C-PCM water, in PySCF, 4 runs (2 to 9 atoms): 5 to 244 s each on 4 vCPUs (AMD EPYC).", "def2-TZVPD single points in PySCF, in four functionals in SMD water, and in ωB97M-V also in C-PCM and a vacuum, 7 runs (2 to 12 atoms): 5 to 215 s each on 4 vCPUs (AMD EPYC, Intel Xeon).", "vibrations by B3LYP-D4 in C-PCM water, in PySCF (12 atoms): 152 s on 16 vCPUs (Intel Xeon).", "a search of outer waters by a learned potential (OrbMol-v2, with a cheap continuum), 3 runs (42 to 48 atoms): 427 to 637 s each on 32 vCPUs (AMD EPYC, Intel Xeon).", "relaxation with outer waters by B3LYP-D4 in C-PCM water, in PySCF, 3 runs (42 to 48 atoms): 723 to 893 s each on 16 vCPUs (AMD EPYC, Intel Xeon).", "vibrations with outer waters by B3LYP-D4 in C-PCM water, in PySCF, 3 runs (42 to 48 atoms): 1,461 to 1,643 s each on 32 vCPUs (AMD EPYC, Intel Xeon).", "def2-TZVPD single points in PySCF, in three functionals in SMD water, 3 runs (42 to 48 atoms): 563 to 1,122 s each on 16 vCPUs (AMD EPYC).", "a search for forms with more bound waters by a learned potential (OrbMol-v2, with a cheap continuum), with single points by B3LYP-D4 in C-PCM water in PySCF (9 atoms): 37 s on 8 vCPUs (AMD EPYC).", "relaxation by B3LYP-D4 in C-PCM water, in PySCF (2 atoms): 17 s on 4 vCPUs (AMD EPYC)."]}